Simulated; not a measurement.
{"formula": "CsCuZrS3", "space_group": "Cmcm", "property": "an insulator's optical gap, which is its quasiparticle gap less the exciton's binding", "method": {"name": "G₀W₀ with the Bethe–Salpeter equation, starting from the crystal as relaxed in r²SCAN", "program": "dft", "as_run": ["Optical gap by G₀W₀ and the Bethe–Salpeter equation, in the DFT code, from r²SCAN's states on its structure from r²SCAN. Spin–orbit coupling, phonons and the ions' screening are left out."], "by_quantity": ["optical gap: G₀W₀ and the Bethe–Salpeter equation, for the lowest exciton, which may be dark or indirect"], "in_general": "The lowest singlet exciton's binding energy is taken off G₀W₀'s gap from r²SCAN. Spin–orbit coupling, phonons and the ions' screening are left out. The result missed 45 measured optical gaps above 3 eV by 0.4 eV on average, against HSE06's 0.8. It averaged 0.3 eV too low above 5 eV. Those tests extrapolated the basis, where this calculation takes the DFT code's correction for it, and their errors needn't hold where compact d or f levels form a band edge. The DFT code calculates the quasiparticle levels and solves the equation. Our own scripts extrapolate both in k-points, apply the DFT code's correction for the incomplete basis, subtract the binding from the gap, and use the Wannier–Mott formula for an exciton that is too wide.", "caveats": ["No parameter was fitted to measurement, but r²SCAN is G₀W₀'s usual start here because it came nearest to measured gaps in tests, which may have included this crystal."]}, "notes": ["Optical gap by G₀W₀ and the Bethe–Salpeter equation, in the DFT code, from r²SCAN's states on its structure from r²SCAN. Spin–orbit coupling, phonons and the ions' screening are left out."], "caution": "Some of these results are doubtful; see the notes after them.", "values": {"optical_gap_by_G₀W₀_and_the_Bethe–Salpeter_equation_in_eV": 1.48, "energy_of_the_lowest_direct_exciton_by_G₀W₀_and_the_Bethe–Salpeter_equation_in_eV": 1.48, "excess_of_the_least_direct_gap_over_the_band_gap_by_G₀W₀_before_the_exciton_in_eV": 0, "binding_energy_of_the_exciton_that_the_optical_gap_counts_in_eV": 0.25, "band_gap_by_G₀W₀_before_the_exciton_in_eV": 1.73, "is_found_to_have_a_dark_or_weak_lowest_exciton_with_no_bright_line_within_0.4_eV_(counted_as_no_if_its_brightness_isn't_calculated)": false}, "structure": {"cell": {"a": 3.786, "b": 15.514, "c": 9.86}, "sites": [["Cs", "4c", 0, 0.258, 0.25], ["Cu", "4c", 0, 0.5338, 0.25], ["Zr", "4a", 0, 0, 0], ["S", "4c", 0, 0.9459, 0.25], ["S", "8f", 0, 0.3901, 0.5521]], "relaxed_in": "r²SCAN", "starting_structure": "a calculated one from the Alexandria database"}, "notes_on_the_results": {"notes": ["Band gap by G₀W₀: 1.73 eV, direct, at Γ. Other k-points, in another valley or along a flat band, lie so near an edge in energy that whether the gap is direct is too close to tell. Taken at face value, the valence band is 0.03 eV lower at the zone-boundary point k = (0, 1, 0) than at Γ, and the conduction band is about as high at the zone-boundary point k = (0, 1, 0) as at Γ. Here k is in the reciprocal axes of the conventional cell.", "On r²SCAN's bands, all moved by one shift, the equation binds the lowest singlet exciton by 0.25 eV below the least direct gap, with an electronic permittivity of 6.39 in the random-phase approximation, after numerical corrections to the 0.30 and 0.27 eV that meshes of 81 and 144 k-points give. G₀W₀'s own levels, by a run on a coarse mesh, hardly change that.", "The lowest singlet is bright.", "Optical gap: 1.48 eV, with a numerical error of about 0.25 eV. That error's share from the basis isn't measured for this crystal, but is taken as 40% of G₀W₀'s correction for it, and at least 0.25 eV.", "The compact d levels of Cu converge very slowly with the basis in GW, so where they form a band edge, the gap rests on the DFT code's correction for that basis, and may be off by a few tenths of an eV."], "on_the_method": {"caveats": ["The compact d levels of Cu converge very slowly with the basis in GW, so where they form a band edge, the gap rests on the DFT code's correction for that basis, and may be off by a few tenths of an eV."], "uncertainty_of_the_calculation": {"optical gap": "0.25 eV"}}}, "run_times": {"this_calculation": ["G₀W₀@r²SCAN quasiparticle energies with their ground state, 2 runs (12 atoms, 716 bands, 100 eV screening cutoff): 23 s (24 k-points) and 75 s (60 k-points) on 16 vCPUs.", "G₀W₀@r²SCAN quasiparticle energies without the basis correction, with their ground state (12 atoms, 60 k-points, 716 bands, 100 eV screening cutoff): 2.0 min on 16 vCPUs (Intel Xeon).", "G₀W₀@r²SCAN quasiparticle energies with the basis correction, with their ground state (12 atoms, 60 k-points, 419 bands, 100 eV screening cutoff): 1.9 min on 16 vCPUs (Intel Xeon).", "r²SCAN single point with band energies, 2 runs (12 atoms): 10 s (80 k-points, bands at 21 k-points) and 13 s (144 k-points, bands at 15 k-points) on 4 vCPUs (AMD EPYC).", "r²SCAN single point with band energies (12 atoms, 144 k-points, bands at 53 k-points): 21 s on 16 vCPUs (Intel Xeon).", "r²SCAN DFPT permittivity and Born charges with their ground state (12 atoms, 192 k-points, 672-point k-mesh for the field's response in a reduced basis, 1,152-point k-mesh for the sum of the electric susceptibility): 4.4 min on 16 vCPUs (AMD EPYC).", "BSE@r²SCAN singlet and triplet excitons with their ground state and RPA screening, 5 runs (12 atoms): from 16 s (20 k-points, 7 valence and 4 conduction bands, 233 empty bands in the screening, 50 eV screening cutoff) to 9.0 min (144 k-points, 7 valence and 4 conduction bands, 233 empty bands in the screening, 50 eV screening cutoff) on 16 vCPUs, summing to 13 min.", "BSE@G₀W₀@r²SCAN singlet exciton with its quasiparticle energies and ground state (12 atoms, 81 k-points, 7 valence and 4 conduction bands, 658 empty bands in the screening, 100 eV screening cutoff): 41 min on 16 vCPUs (Intel Xeon).", "Together these used 17 vCPU-hours."]}}